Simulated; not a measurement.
{"formula": "MgScO(BO3)", "space_group": "Pnma", "property": "infrared spectrum", "method": {"name": "r²SCAN, from the harmonic vibrations at Γ and the Born charges", "program": "dft", "known_error": "In our tests of r²SCAN on 200 measured infrared and Raman lines of 41 crystals, half of the frequencies were within 1.6% and nine in ten within 7%, soft ones worst, but no intensity was compared with a measurement."}, "notes": ["By symmetry, the optical modes are 14Ag + 7B1g + 14B2g + 7B3g, seen in Raman spectra alone; 13B1u + 6B2u + 13B3u, seen in infrared spectra alone; and 7Au, seen in neither.", "Only a few kinds of bond are examined in naming a mode's motion, so it may also stretch others.", "The lines are at their harmonic, transverse frequencies. Stability away from Γ wasn't calculated. Intensities are areas, averaged over directions and for a mole of the formula as it's written. A relative one has the largest as 100, and is null where symmetry forbids the line. Brackets give the direction of the field that is absorbed. Only the main shares of the kinetic energy are given.", "The remaining notes are on the crystal's structure and ground state.", "The gap in r²SCAN is typically 20 to 30% too narrow, by our tests."], "caution": "The crystal's structure or ground state is in some doubt; see the notes after the results.", "structure": {"cell": {"a": 9.483, "b": 3.23, "c": 9.336}, "sites": [["Mg", "4c", 0.0961, 0.25, 0.1889], ["Sc", "4c", 0.112, 0.25, 0.5887], ["B", "4c", 0.1785, 0.25, 0.8759], ["O", "4c", 0.0139, 0.25, 0.3878], ["O", "4c", 0.0367, 0.25, 0.8502], ["O", "4c", 0.234, 0.25, 0.0129], ["O", "4c", 0.2655, 0.25, 0.756]], "relaxed_in": "r²SCAN", "starting_structure": "a calculated one from the Open Quantum Materials Database"}, "values": {"infrared_active_lines": 32, "strongest_line_cm-1": 1220, "its_intensity_km_per_mol": 1131, "total_intensity_km_per_mol": 5863, "highest_polar_longitudinal_frequency_cm-1": 1428, "lines": [{"frequency_cm-1": 102, "symmetry": "Au", "relative_intensity": null, "raman_active": false, "kinetic_energy": "Sc 43%, O 38%, Mg 19%"}, {"frequency_cm-1": 133, "symmetry": "B3g", "relative_intensity": null, "raman_active": true, "kinetic_energy": "O 69%, Mg 26%"}, {"frequency_cm-1": 136, "symmetry": "B1g", "relative_intensity": null, "raman_active": true, "kinetic_energy": "O 48%, Mg 37%"}, {"frequency_cm-1": 141, "symmetry": "B2g", "relative_intensity": null, "raman_active": true, "kinetic_energy": "O 42%, Sc 35%, Mg 21%"}, {"frequency_cm-1": 145, "symmetry": "Au", "relative_intensity": null, "raman_active": false, "kinetic_energy": "O 54%, Sc 26%, Mg 20%"}, {"frequency_cm-1": 151, "symmetry": "Ag", "relative_intensity": null, "raman_active": true, "kinetic_energy": "Sc 70%, O 25%"}, {"frequency_cm-1": 159, "symmetry": "B3u (∥ a)", "relative_intensity": 0, "raman_active": false, "kinetic_energy": "O 55%, Sc 34%"}, {"frequency_cm-1": 174, "symmetry": "B1u (∥ c)", "relative_intensity": 16, "raman_active": false, "kinetic_energy": "O 56%, Sc 34%"}, {"frequency_cm-1": 177, "symmetry": "B2u (∥ b)", "relative_intensity": 18, "raman_active": false, "kinetic_energy": "O 60%, Sc 33%"}, {"frequency_cm-1": 179, "symmetry": "B3u (∥ a)", "relative_intensity": 0, "raman_active": false, "kinetic_energy": "O 47%, Sc 25%, Mg 25%"}, {"frequency_cm-1": 181, "symmetry": "Ag", "relative_intensity": null, "raman_active": true, "kinetic_energy": "O 45%, Mg 30%"}, {"frequency_cm-1": 183, "symmetry": "B3g", "relative_intensity": null, "raman_active": true, "kinetic_energy": "O 49%, Sc 19%, Mg 19%", "motion": "shifts BO₃ groups"}, {"frequency_cm-1": 185, "symmetry": "B1u (∥ c)", "relative_intensity": 4, "raman_active": false, "kinetic_energy": "Sc 54%, O 37%"}, {"frequency_cm-1": 192, "symmetry": "Ag", "relative_intensity": null, "raman_active": true, "kinetic_energy": "O 60%, Mg 24%"}, {"frequency_cm-1": 196, "symmetry": "B2u (∥ b)", "relative_intensity": 0, "raman_active": false, "kinetic_energy": "O 42%, Mg 38%, Sc 20%"}, {"frequency_cm-1": 205, "symmetry": "B1g", "relative_intensity": null, "raman_active": true, "kinetic_energy": "O 86%", "motion": "turns BO₃ groups"}, {"frequency_cm-1": 221, "symmetry": "Au", "relative_intensity": null, "raman_active": false, "kinetic_energy": "O 74%", "motion": "shifts BO₃ groups"}, {"frequency_cm-1": 228, "symmetry": "B3g", "relative_intensity": null, "raman_active": true, "kinetic_energy": "Sc 71%"}, {"frequency_cm-1": 229, "symmetry": "B1g", "relative_intensity": null, "raman_active": true, "kinetic_energy": "Sc 74%"}, {"frequency_cm-1": 238, "symmetry": "B1g", "relative_intensity": null, "raman_active": true, "kinetic_energy": "O 82%", "motion": "shifts BO₃ groups"}, {"frequency_cm-1": 240, "symmetry": "Au", "relative_intensity": null, "raman_active": false, "kinetic_energy": "O 75%", "motion": "stretches Sc–O"}, {"frequency_cm-1": 241, "symmetry": "Ag", "relative_intensity": null, "raman_active": true, "kinetic_energy": "O 55%, Mg 27%", "motion": "shifts BO₃ groups"}, {"frequency_cm-1": 249, "symmetry": "B2g", "relative_intensity": null, "raman_active": true, "kinetic_energy": "O 50%, Sc 36%"}, {"frequency_cm-1": 253, "symmetry": "B3u (∥ a)", "relative_intensity": 0, "raman_active": false, "kinetic_energy": "Sc 44%, Mg 28%, O 23%"}, {"frequency_cm-1": 264, "symmetry": "B2u (∥ b)", "relative_intensity": 6, "raman_active": false, "kinetic_energy": "O 94%", "motion": "turns BO₃ groups"}, {"frequency_cm-1": 267, "symmetry": "B3g", "relative_intensity": null, "raman_active": true, "kinetic_energy": "O 99%", "motion": "turns BO₃ groups"}, {"frequency_cm-1": 289, "symmetry": "B1u (∥ c)", "relative_intensity": 0, "raman_active": false, "kinetic_energy": "O 44%, Mg 30%, Sc 19%"}, {"frequency_cm-1": 296, "symmetry": "B2g", "relative_intensity": null, "raman_active": true, "kinetic_energy": "Sc 45%, O 37%"}, {"frequency_cm-1": 301, "symmetry": "B1u (∥ c)", "relative_intensity": 6, "raman_active": false, "kinetic_energy": "O 50%, Mg 42%"}, {"frequency_cm-1": 330, "symmetry": "Au", "relative_intensity": null, "raman_active": false, "kinetic_energy": "O 52%, Mg 43%", "motion": "stretches Mg–O"}, {"frequency_cm-1": 334, "symmetry": "B2u (∥ b)", "relative_intensity": 22, "raman_active": false, "kinetic_energy": "O 54%, Mg 39%", "motion": "stretches Mg–O"}, {"frequency_cm-1": 334, "symmetry": "B3g", "relative_intensity": null, "raman_active": true, "kinetic_energy": "O 56%, Mg 39%", "motion": "stretches Mg–O"}, {"frequency_cm-1": 335, "symmetry": "Ag", "relative_intensity": null, "raman_active": true, "kinetic_energy": "O 51%, Mg 40%", "motion": "stretches Mg–O"}, {"frequency_cm-1": 336, "symmetry": "B2g", "relative_intensity": null, "raman_active": true, "kinetic_energy": "Mg 47%, O 42%"}, {"frequency_cm-1": 336, "symmetry": "B1g", "relative_intensity": null, "raman_active": true, "kinetic_energy": "O 53%, Mg 40%", "motion": "stretches Mg–O"}, {"frequency_cm-1": 343, "symmetry": "B3u (∥ a)", "relative_intensity": 43, "raman_active": false, "kinetic_energy": "O 46%, Mg 41%", "motion": "stretches Mg–O"}, {"frequency_cm-1": 347, "symmetry": "B2g", "relative_intensity": null, "raman_active": true, "kinetic_energy": "Mg 47%, O 36%"}, {"frequency_cm-1": 391, "symmetry": "B2g", "relative_intensity": null, "raman_active": true, "kinetic_energy": "O 44%, Mg 35%, Sc 15%", "motion": "stretches Mg–O"}, {"frequency_cm-1": 392, "symmetry": "Ag", "relative_intensity": null, "raman_active": true, "kinetic_energy": "O 58%, Sc 24%, Mg 17%", "motion": "stretches Sc–O"}, {"frequency_cm-1": 392, "symmetry": "B1u (∥ c)", "relative_intensity": 11, "raman_active": false, "kinetic_energy": "O 57%, Mg 21%, Sc 18%", "motion": "stretches Sc–O"}, {"frequency_cm-1": 394, "symmetry": "B3u (∥ a)", "relative_intensity": 14, "raman_active": false, "kinetic_energy": "O 72%"}, {"frequency_cm-1": 402, "symmetry": "B1u (∥ c)", "relative_intensity": 21, "raman_active": false, "kinetic_energy": "Mg 63%, O 29%", "motion": "stretches Mg–O"}, {"frequency_cm-1": 414, "symmetry": "Ag", "relative_intensity": null, "raman_active": true, "kinetic_energy": "Mg 46%, O 43%", "motion": "stretches Mg–O"}, {"frequency_cm-1": 417, "symmetry": "B3u (∥ a)", "relative_intensity": 4, "raman_active": false, "kinetic_energy": "Mg 69%, O 17%", "motion": "stretches Mg–O"}, {"frequency_cm-1": 429, "symmetry": "B2g", "relative_intensity": null, "raman_active": true, "kinetic_energy": "O 81%", "motion": "stretches Sc–O"}, {"frequency_cm-1": 483, "symmetry": "B2u (∥ b)", "relative_intensity": 58, "raman_active": false, "kinetic_energy": "O 84%, Sc 16%", "motion": "stretches Sc–O"}, {"frequency_cm-1": 485, "symmetry": "Au", "relative_intensity": null, "raman_active": false, "kinetic_energy": "O 85%, Sc 15%", "motion": "stretches Sc–O"}, {"frequency_cm-1": 487, "symmetry": "Ag", "relative_intensity": null, "raman_active": true, "kinetic_energy": "Sc 55%, O 40%", "motion": "stretches Sc–O"}, {"frequency_cm-1": 494, "symmetry": "B2g", "relative_intensity": null, "raman_active": true, "kinetic_energy": "O 46%, Sc 39%"}, {"frequency_cm-1": 509, "symmetry": "B1u (∥ c)", "relative_intensity": 35, "raman_active": false, "kinetic_energy": "O 86%", "motion": "stretches Sc–O"}, {"frequency_cm-1": 521, "symmetry": "B3u (∥ a)", "relative_intensity": 25, "raman_active": false, "kinetic_energy": "O 79%", "motion": "stretches Sc–O"}, {"frequency_cm-1": 525, "symmetry": "B1g", "relative_intensity": null, "raman_active": true, "kinetic_energy": "O 93%", "motion": "stretches Sc–O"}, {"frequency_cm-1": 526, "symmetry": "B3g", "relative_intensity": null, "raman_active": true, "kinetic_energy": "O 93%", "motion": "stretches Sc–O"}, {"frequency_cm-1": 549, "symmetry": "B3u (∥ a)", "relative_intensity": 6, "raman_active": false, "kinetic_energy": "O 84%", "motion": "stretches Sc–O and Mg–O"}, {"frequency_cm-1": 595, "symmetry": "B1u (∥ c)", "relative_intensity": 2, "raman_active": false, "kinetic_energy": "O 74%"}, {"frequency_cm-1": 599, "symmetry": "B2g", "relative_intensity": null, "raman_active": true, "kinetic_energy": "O 91%", "motion": "stretches Sc–O and Mg–O"}, {"frequency_cm-1": 601, "symmetry": "Ag", "relative_intensity": null, "raman_active": true, "kinetic_energy": "O 96%", "motion": "stretches Mg–O and Sc–O"}, {"frequency_cm-1": 614, "symmetry": "B3u (∥ a)", "relative_intensity": 0, "raman_active": false, "kinetic_energy": "O 90%", "motion": "bends BO₃ groups"}, {"frequency_cm-1": 623, "symmetry": "Ag", "relative_intensity": null, "raman_active": true, "kinetic_energy": "O 91%", "motion": "bends BO₃ groups"}, {"frequency_cm-1": 628, "symmetry": "B2g", "relative_intensity": null, "raman_active": true, "kinetic_energy": "O 91%", "motion": "bends BO₃ groups"}, {"frequency_cm-1": 638, "symmetry": "B1u (∥ c)", "relative_intensity": 0, "raman_active": false, "kinetic_energy": "O 84%", "motion": "stretches Sc–O"}, {"frequency_cm-1": 666, "symmetry": "Ag", "relative_intensity": null, "raman_active": true, "kinetic_energy": "O 89%", "motion": "bends BO₃ groups"}, {"frequency_cm-1": 666, "symmetry": "B1u (∥ c)", "relative_intensity": 0, "raman_active": false, "kinetic_energy": "O 88%", "motion": "bends BO₃ groups"}, {"frequency_cm-1": 667, "symmetry": "B3u (∥ a)", "relative_intensity": 0, "raman_active": false, "kinetic_energy": "O 90%", "motion": "bends BO₃ groups"}, {"frequency_cm-1": 680, "symmetry": "B2g", "relative_intensity": null, "raman_active": true, "kinetic_energy": "O 86%", "motion": "bends BO₃ groups"}, {"frequency_cm-1": 728, "symmetry": "Au", "relative_intensity": null, "raman_active": false, "kinetic_energy": "B 78%, O 22%", "motion": "bends BO₃ groups"}, {"frequency_cm-1": 729, "symmetry": "B2u (∥ b)", "relative_intensity": 17, "raman_active": false, "kinetic_energy": "B 78%, O 22%", "motion": "bends BO₃ groups"}, {"frequency_cm-1": 729, "symmetry": "B3g", "relative_intensity": null, "raman_active": true, "kinetic_energy": "B 78%, O 22%", "motion": "bends BO₃ groups"}, {"frequency_cm-1": 729, "symmetry": "B1g", "relative_intensity": null, "raman_active": true, "kinetic_energy": "B 78%, O 22%", "motion": "bends BO₃ groups"}, {"frequency_cm-1": 946, "symmetry": "B2g", "relative_intensity": null, "raman_active": true, "kinetic_energy": "O 98%", "motion": "stretches B–O symmetrically"}, {"frequency_cm-1": 948, "symmetry": "B3u (∥ a)", "relative_intensity": 1, "raman_active": false, "kinetic_energy": "O 98%", "motion": "stretches B–O symmetrically"}, {"frequency_cm-1": 949, "symmetry": "B1u (∥ c)", "relative_intensity": 0, "raman_active": false, "kinetic_energy": "O 99%", "motion": "stretches B–O symmetrically"}, {"frequency_cm-1": 958, "symmetry": "Ag", "relative_intensity": null, "raman_active": true, "kinetic_energy": "O 100%", "motion": "stretches B–O symmetrically"}, {"frequency_cm-1": 1213, "symmetry": "Ag", "relative_intensity": null, "raman_active": true, "kinetic_energy": "B 77%, O 23%", "motion": "stretches B–O antisymmetrically"}, {"frequency_cm-1": 1220, "symmetry": "B1u (∥ c)", "relative_intensity": 100, "raman_active": false, "kinetic_energy": "B 77%, O 23%", "motion": "stretches B–O antisymmetrically"}, {"frequency_cm-1": 1242, "symmetry": "B3u (∥ a)", "relative_intensity": 58, "raman_active": false, "kinetic_energy": "B 73%, O 27%", "motion": "stretches B–O antisymmetrically"}, {"frequency_cm-1": 1315, "symmetry": "Ag", "relative_intensity": null, "raman_active": true, "kinetic_energy": "B 73%, O 26%", "motion": "stretches B–O antisymmetrically"}, {"frequency_cm-1": 1325, "symmetry": "B2g", "relative_intensity": null, "raman_active": true, "kinetic_energy": "B 69%, O 30%", "motion": "stretches B–O antisymmetrically"}, {"frequency_cm-1": 1350, "symmetry": "B2g", "relative_intensity": null, "raman_active": true, "kinetic_energy": "B 73%, O 26%", "motion": "stretches B–O antisymmetrically"}, {"frequency_cm-1": 1354, "symmetry": "B1u (∥ c)", "relative_intensity": 13, "raman_active": false, "kinetic_energy": "B 70%, O 29%", "motion": "stretches B–O antisymmetrically"}, {"frequency_cm-1": 1375, "symmetry": "B3u (∥ a)", "relative_intensity": 35, "raman_active": false, "kinetic_energy": "B 71%, O 28%", "motion": "stretches B–O antisymmetrically"}]}, "ground_state": {"method": "r²SCAN", "program": "dft", "energy_above_hull_meV_per_atom": 0, "magnetic_order": "none"}, "notes_on_the_results": {"notes": ["The Born charges, as means over directions and each element's atoms, are 2.19 for Mg, 3.54 for Sc, 2.06 for B and −1.95 for O. A line's dipole needn't follow from the mean Born charges, since their principal values run from 0.66 to 3.28 for B and from −2.83 to −1.23 for O.", "The remaining notes are on the crystal's structure and ground state.", "Learned potentials relaxed some other structures of this formula and put them higher, and DFT didn't calculate them, so one may still be lower."]}, "run_times": {"this_property": ["r²SCAN DFPT Γ-point phonons, permittivity and Born charges with their ground state (28 atoms, 32 k-points, further k-points of its own for the field's response): 33 s on 16 vCPUs (AMD EPYC)."]}}